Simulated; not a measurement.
{"formula": "Ba3MnFe2O8", "space_group": "P-3m1", "property": "magnetic ground state among collinear orders", "method": {"name": "r²SCAN+U (U = 1.7 eV on Mn and 2.5 eV on Fe)", "program": "dft", "known_error": "On oxides and halides with a U in our tests, it told rightly whether a magnet has a net moment or is an antiferromagnet in 158 of 184, missed measured ordered moments by 0.3 μB on average, and gave an order to 10 of 11 that really have none. Its competing phases and elements may have used any of our builds. Put on one zero, their energies agreed within 0.13 meV per atom in nine of ten, but about one magnetic run in fifty ended in another state."}, "notes": ["The moments are spins alone, and a site's is that within a sphere whose radius is about 0.4 of its atom's shortest bond.", "A label such as O1 counts that element's sites, in the structure's order.", "In our tests on oxides, the gap in r²SCAN with a U missed measured ones by 0.5 eV on average, and was about as often too wide as too narrow."], "caution": "Some of these results are doubtful; see the notes after them.", "values": {"magnetic_order": "antiferromagnetic", "kind_of_order_is_decided_in_this_method": true, "net_moment_μB_per_formula_unit": 0.0, "site_moments_μB": {"Mn": [3.07, -3.07], "Fe": [3.53, -3.53], "O1": [0.23, -0.23], "O2": [0.12, -0.12]}, "list_of_orders": [{"order": "the ground state's order (spins opposed in none of the Fe–Mn pairs at 3.83 Å and all of the Fe–Fe pairs at 4.76 Å)", "energy_meV_per_magnetic_atom": -1.0}, {"order": "parallel spins", "energy_meV_per_magnetic_atom": 0}, {"order": "spins opposed in 1/6 of the Fe–Mn pairs at 3.83 Å and 1/6 of the Fe–Fe pairs at 4.76 Å", "energy_meV_per_magnetic_atom": 9.6}, {"order": "spins opposed in all of the Fe–Mn pairs at 3.83 Å and all of the Fe–Fe pairs at 4.76 Å (2.3 μB on Mn)", "energy_meV_per_magnetic_atom": 113}, {"order": "Fe opposed to Mn (spins opposed in all of the Fe–Mn pairs at 3.83 Å and none of the Fe–Fe pairs at 4.76 Å) (2.3 μB on Mn)", "energy_meV_per_magnetic_atom": 114}]}, "structure": {"cell": {"a": 5.696, "c": 7.387}, "sites": [["Ba", "1a", 0, 0, 0], ["Ba", "2d", "1/3", "2/3", 0.341], ["Mn", "1b", 0, 0, 0.5], ["Fe", "2d", "1/3", "2/3", 0.7667], ["O", "2d", "1/3", "2/3", 0.0065], ["O", "6i", 0.1588, 0.8412, 0.6602]], "relaxed_in": "r²SCAN+U (U = 1.7 eV on Mn and 2.5 eV on Fe)", "starting_structure": "a calculated one from the Alexandria database"}, "ground_state": {"method": "r²SCAN+U", "program": "dft", "energy_above_hull_meV_per_atom": 81}, "notes_on_the_results": {"notes": ["By their coarse meshes of k-points, the list's energies can be several meV off.", "Spins are parallel out to 3.83 Å, and opposed in all of the Fe–Fe pairs at 4.76 Å and in none at 5.13 Å. The spins form (001) layers 2.0 to 3.4 Å apart, three up and three down. The pairs that O bridges at over 140° are Fe–O–Mn at 3.83 Å (167°), all parallel.", "This is the lowest state found from 12 collinear starts. The list's distances and energies, per Mn or Fe atom, are from rougher runs with fewer k-points, on the structure relaxed from parallel spins. With the full k-points, and relaxed only where that promised a gain, this state lies 1.0 meV per Mn or Fe atom below parallel spins. Relaxing this order promised next to no gain, so its structure is the one to which the parallel start relaxed. The list leaves out further states, from +30 up."]}}